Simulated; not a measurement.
{"formula": "Ba3Y2WO9", "space_group": "P-3m1", "property": "surface energy and band edges", "of": {"face": "(1 0 -1 0)", "termination": "half a plane of O, with BaY at 0.87 Å beneath it as cut"}, "method": {"name": "r²SCAN on a slab, with HSE06 for the band edges that are marked so", "program": "dft", "known_error": "In our tests on ten faces, ionisation energies were on average 0.4 eV off in HSE06 and 0.8 in r²SCAN, and up to 1.1 and 1.7 too low (MgO), and seven faces' affinities 0.3 and 0.4 eV off on average, and up to 0.9 and 1.2; the surface energy is untested."}, "notes": ["The band edges are the crystal's own, and leave out the face's states in the gap.", "The cut leaves half of one plane on each side, and a face that ends in a whole plane can have very different values.", "The cut breaks 22.5 Ba–O (2.90 to 3.13 Å) and 9.0 Y–O (2.15 to 2.32 Å) bonds per nm², for the two new faces together.", "The slab is bare and stoichiometric. A learned potential (PET-OMat) chose its cut and starting positions, from which r²SCAN relaxed it, with its middle held. A reconstruction may have been missed.", "The values leave out spin–orbit coupling.", "The remaining notes are on the crystal's structure and ground state.", "The gap in r²SCAN is typically 20 to 30% too narrow, by our tests."], "caution": "Some of these results are doubtful; see the notes after them.", "structure": {"cell": {"a": 6.041, "c": 7.373}, "sites": [["Ba", "1a", 0, 0, 0], ["Ba", "2d", "1/3", "2/3", 0.3137], ["Y", "2d", "1/3", "2/3", 0.8285], ["W", "1b", 0, 0, 0.5], ["O", "3e", 0.5, 0, 0], ["O", "6i", 0.1511, 0.8489, 0.6496]], "relaxed_in": "r²SCAN", "starting_structure": "a guess, made by putting other elements into another crystal's structure, and relaxing or resizing it with learned potentials", "slab": {"atoms": 45, "thickness_A": 15.7, "surface_cell": {"a": 6.04, "b": 7.37, "gamma": 90.0}}}, "values": {"surface_energy_J_per_m2": 1.27, "ionisation_energy_eV": 5.92, "electron_affinity_eV": 2.98, "ionisation_energy_hse06_eV": 6.61, "electron_affinity_hse06_eV": 2.73, "gap_at_face_eV": 2.83, "filled_surface_states_above_valence_top_eV": 0.11, "tensile_surface_stress_averaged_over_directions_N_per_m": 1.3, "outer_atoms_move_out_from_slab_middle_A": {"O": 0.33}}, "ground_state": {"method": "r²SCAN", "program": "dft", "energy_above_hull_meV_per_atom": 0, "magnetic_order": "none"}, "notes_on_the_results": {"notes": ["Relaxing moves O atoms by up to 1.6 Å, so the values are of a face that has rearranged, and may no longer end as it was cut."]}, "run_times": {"this_property": ["The learned potential PET-OMat, first guess at the structure, which DFT may not use (15 atoms): 7 s on 4 vCPUs (AMD EPYC).", "The learned potential PET-OMat, screening and relaxations of candidate slabs, 4 runs (at most 128 atoms): from 2.2 min (1 face) to 8.6 min (12 faces) on 16 vCPUs (AMD EPYC), summing to 18 min.", "r²SCAN single point, 8 runs (cell with vacuum): from 15 s (45 atoms, 4 k-points) to 1.8 min (75 atoms, 16 k-points) on 16 vCPUs (Intel Xeon), summing to 7.6 min.", "r²SCAN single point, 7 runs: from 19 s (15 atoms, 60 k-points) to 75 s (45 atoms, 4 k-points, cell with vacuum) on 4 vCPUs (Intel Xeon), summing to 4.9 min.", "r²SCAN relaxation in a fixed cell, 6 runs (cell with vacuum): from 33 s (30 atoms, 9 k-points, 9 steps) to 2.9 min (75 atoms, 6 k-points, 9 steps) on 16 vCPUs (Intel Xeon), summing to 7.4 min.", "r²SCAN single point with band energies, 3 runs (cell with vacuum): from 32 s (45 atoms, 12 k-points, bands at 16 k-points) to 3.6 min (75 atoms, 12 k-points, bands at 17 k-points) on 16 vCPUs, summing to 7.4 min.", "r²SCAN single point with band energies (15 atoms, 36 k-points, bands at 1 k-point): 15 s on 4 vCPUs (Intel Xeon).", "HSE06 single point with band energies (15 atoms, 36 k-points, bands at 2 k-points): 22 s on 16 vCPUs (AMD EPYC).", "HSE06 single point, 3 runs (4 k-points, cell with vacuum): from 48 s (30 atoms) to 78 s (45 atoms) on 16 vCPUs (Intel Xeon), summing to 2.9 min.", "Together these used 12 vCPU-hours.", "These runs were for 3 cuts of its faces together."]}}